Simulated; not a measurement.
{"formula": "Sc3MgIr4", "space_group": "R-3m", "property": "Bader charges", "method": {"name": "r²SCAN, with Bader's analysis of the density", "program": "our DFT code", "known_error": "In our tests on over 100 crystals, our DFT code's and VASP's mean charges of an element differed by 0.01 e in the median, and by about 0.3 e at most, in perchlorates, where our DFT code's match a calculation with all the electrons."}, "notes": ["Sites are numbered by element in the order of the structure's list, and are given only where an element's atoms differ by 0.05 e or more.", "A Bader charge is not an oxidation state: in a salt it's usually smaller, and in an alloy it also counts how the atoms share the space.", "Our own script averages the atoms' charges, and gives any maximum of the density on a bond between two like atoms of a non-metal or metalloid to those atoms.", "Electrons between the atoms, as in an electride, count as an atom's unless the density has a maximum there.", "The values leave out spin–orbit coupling."], "values": {"mean_charges_e": {"Sc": 1.62, "Mg": 1.62, "Ir": -1.62}, "charges_of_unlike_sites_e": {"Ir1": -1.68, "Ir2": -1.57}, "mean_basin_volumes_Å3": {"Sc": 9.3, "Mg": 5.0, "Ir": 24.0}}, "structure": {"cell": {"a": 4.502, "c": 22.006}, "sites": [["Sc", "3a", 0, 0, 0], ["Sc", "6c", 0, 0, 0.2471], ["Mg", "3b", 0, 0, 0.5], ["Ir", "6c", 0, 0, 0.1243], ["Ir", "6c", 0, 0, 0.3746]], "relaxed_in": "r²SCAN", "starting_structure": "a calculated one from the Alexandria database"}, "ground_state": {"method": "r²SCAN", "program": "our DFT code", "energy_above_hull_meV_per_atom": 0, "magnetic_order": "none"}, "run_times": {"this_property": ["Our DFT code, r²SCAN single point with Bader charges (8 atoms, 864 k-points): 23 s on 4 vCPUs (AMD EPYC)."]}}